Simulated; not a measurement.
{"formula": "V3Ru5", "space_group": "Pbam", "property": "Mössbauer parameters", "of": {"nucleus": "99Ru"}, "method": {"name": "r²SCAN", "program": "dft", "known_error": "In our tests its isomer shifts missed 11 measured ones by 0.06 mm/s on average, of a range of 1.9."}, "notes": ["The parameters are for atoms at rest. Velocities are for the γ ray of 89.4 keV. The coupling is eQVzz, for the excited level's tabulated quadrupole moment Q of +231 mb (Stone, IAEA, INDC(NDS)-0833, 2021). A site's number counts its element's sites in the structure's order.", "The isomer shift is against Ru metal, from the density at the nucleus by a straight line that is fitted to the measured shifts of 11 sites. Four of those are complex ions, which we calculated in salts of our own choice. We haven't compared this nucleus's calculated couplings with measured ones.", "Where the asymmetry is near 1, the signs and Vzz's axis say little."], "structure": {"cell": {"a": 5.202, "b": 10.064, "c": 4.111}, "sites": [["V", "2a", 0, 0, 0], ["V", "4h", 0.1477, 0.359, 0.5], ["Ru", "2c", 0, 0.5, 0], ["Ru", "4g", 0.1346, 0.7699, 0], ["Ru", "4h", 0.1746, 0.109, 0.5]], "relaxed_in": "r²SCAN", "starting_structure": "a guess, made by putting other elements into another crystal's structure, and relaxing or resizing it with learned potentials"}, "values": {"sites": {"Ru1": {"isomer_shift_mm_per_s": -0.01, "quadrupole_coupling_mm_per_s": 0.27, "Vzz_1e21_V_per_m2": 3.54, "asymmetry": 0.61, "Vzz_axis": "at 43° to its shortest bond (to V)"}, "Ru2": {"isomer_shift_mm_per_s": 0.04, "quadrupole_coupling_mm_per_s": -0.29, "Vzz_1e21_V_per_m2": -3.74, "asymmetry": 0.94, "Vzz_axis": "along a (towards a neighbouring Ru)"}, "Ru3": {"isomer_shift_mm_per_s": 0.03, "quadrupole_coupling_mm_per_s": -0.25, "Vzz_1e21_V_per_m2": -3.24, "asymmetry": 0.86, "Vzz_axis": "at 49° to its shortest bond (to V)"}}, "mean_isomer_shift_mm_per_s": 0.02}, "ground_state": {"method": "r²SCAN", "program": "dft", "energy_above_hull_meV_per_atom": 0, "magnetic_order": "none"}, "notes_on_the_results": {"notes": ["By Löwdin's projections, Ru1's d orbitals hold 7.33 electrons, and dxy + dx²−y² − (dxz + dyz)/2 − dz² is +0.03, with z along the axis of Vzz; Ru2's d orbitals hold 7.29 electrons, and dxy + dx²−y² − (dxz + dyz)/2 − dz² is +0.02, with z along the axis of Vzz; Ru3's d orbitals hold 7.34 electrons, and dxy + dx²−y² − (dxz + dyz)/2 − dz² is −0.05, with z along the axis of Vzz. These counts move charge from anions to cations, so they compare only between sites with like neighbours, and to about 0.03 electron. A positive imbalance makes Vzz more positive, but uneven p orbitals, which aren't counted, often outweigh it."]}, "run_times": {"this_property": ["r²SCAN single point with electric field gradients, 2 runs (16 atoms): 19 s (432 k-points) and 21 s (900 k-points) on 16 vCPUs.", "r²SCAN single point (16 atoms, 432 k-points): 21 s on 16 vCPUs (AMD EPYC).", "Together these used 16 vCPU-minutes."]}}